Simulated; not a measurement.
{"formula": "Y6Bi3Sb2Te", "space_group": "C2/m", "property": "Mössbauer parameters", "of": {"nucleus": "121Sb"}, "method": {"name": "r²SCAN+rVV10", "program": "dft", "known_error": "In our tests its isomer shifts missed 16 measured ones by 0.5 mm/s on average, and its quadrupole couplings missed 83 measured ones of various elements, three of them Sb's, by 10% in the median."}, "notes": ["The parameters are for atoms at rest. Velocities are for the γ ray of 37.13 keV. The coupling is eQVzz, for the ground level's tabulated quadrupole moment Q of −543 mb (Stone, IAEA, INDC(NDS)-0833, 2021).", "The isomer shift is against InSb, from the density at the nucleus by a straight line that is fitted to the measured shifts of 16 sites. In our tests that line put InSb itself at +0.47 mm/s, and not at zero. How well it ranks similar crystals hasn't been tested.", "Spin–orbit coupling is left out, which can move the gradients at and beside Bi, Sb and Te. In our tests it moved some heavy elements' by next to nothing, and Bi's in Bi₂Se₃ by over half."], "caution": "Some of these results are doubtful; see the notes after them.", "values": {"sites": {"Sb": {"isomer_shift_mm_per_s": 1.59, "quadrupole_coupling_mm_per_s": 0.43, "Vzz_1e21_V_per_m2": -0.99, "asymmetry": 0.7, "Vzz_axis": "at 54° to its shortest bond (to Y)"}}}, "structure": {"cell": {"a": 19.205, "b": 4.409, "c": 8.81, "beta": 103.2}, "sites": [["Y", "4i", 0.1683, 0, 0.0804], ["Y", "4i", 0.1688, 0, 0.5884], ["Y", "4i", 0.4981, 0, 0.245], ["Bi", "2a", 0, 0, 0], ["Bi", "4i", 0.3352, 0, 0.6665], ["Sb", "4i", 0.3337, 0, 0.1678], ["Te", "2c", 0, 0, 0.5]], "relaxed_in": "r²SCAN+rVV10", "starting_structure": "a calculated one from the Alexandria database"}, "ground_state": {"method": "r²SCAN+rVV10", "program": "dft", "energy_above_hull_meV_per_atom": 5, "magnetic_order": "none"}, "notes_on_the_results": {"notes": ["At Sb, a coarser mesh of k-points changes the quadrupole coupling by 0.02 mm/s.", "By Löwdin's projections, Sb's valence shell holds 1.53 s and 4.04 p electrons, of which the p orbital along the axis of Vzz holds 1.35 electrons, and the two across it 1.35 each on average. These counts move charge from anions to cations, so they compare only between sites with like neighbours, and to about 0.03 electron. In our tests an imbalance of under 0.2 electron followed the gradient poorly. In a few test crystals an s electron was worth about −19 mm/s of shift, and a p electron +1."]}, "run_times": {"this_property": ["r²SCAN+rVV10 single point with electric field gradients, 2 runs (12 atoms): 19 s (288 k-points) and 28 s (600 k-points) on 16 vCPUs (AMD EPYC).", "r²SCAN+rVV10 single point (12 atoms, 288 k-points): 30 s on 16 vCPUs (AMD EPYC).", "Together these used 21 vCPU-minutes."]}}